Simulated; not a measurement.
{"formula": "Na3Cd2SbS6", "space_group": "C2/m", "property": "electric field gradients and quadrupole couplings", "method": {"name": "r²SCAN", "program": "dft", "known_error": "In our tests on 74 crystals, 83 quadrupole couplings of various elements lay typically 10% from the measured ones, and within 25% four times in five, though small ones can be far off."}, "notes": ["The gradients are for atoms at rest. Vzz is the tensor's principal value of largest size. A coupling is the size of eQVzz/h, for the isotope's tabulated quadrupole moment Q (Stone, IAEA, INDC(NDS)-0833, 2021). A site's number counts its element's sites in the structure's order.", "Spin–orbit coupling is left out, which can move the gradients at and beside Sb. In our tests it moved some heavy elements' by next to nothing, and Bi's in Bi₂Se₃ by over half."], "caution": "The crystal's structure or ground state is in some doubt; see the notes after the results.", "values": {"sites": {"Na1": {"Vzz_1e21_V_per_m2": 1.08, "asymmetry": 0.57, "isotope": "23Na", "quadrupole_coupling_size_MHz": 2.72, "highest_NQR_line_MHz": 1.43}, "Na2": {"Vzz_1e21_V_per_m2": -0.64, "asymmetry": 0.14, "isotope": "23Na", "quadrupole_coupling_size_MHz": 1.61, "highest_NQR_line_MHz": 0.809}, "Cd": {"Vzz_1e21_V_per_m2": 1.71, "asymmetry": 0.39}, "Sb": {"Vzz_1e21_V_per_m2": -1.7, "asymmetry": 0.61, "Vzz_axis": "towards a neighbouring S", "isotope": "121Sb", "quadrupole_coupling_size_MHz": 22.3, "highest_NQR_line_MHz": 6.3}, "S1": {"Vzz_1e21_V_per_m2": 12.7, "asymmetry": 0.16, "isotope": "33S", "quadrupole_coupling_size_MHz": 21.3, "highest_NQR_line_MHz": 10.7}, "S2": {"Vzz_1e21_V_per_m2": 12.0, "asymmetry": 0.09, "isotope": "33S", "quadrupole_coupling_size_MHz": 20.2, "highest_NQR_line_MHz": 10.1}}}, "structure": {"cell": {"a": 6.68, "b": 11.556, "c": 6.968, "beta": 108.84}, "sites": [["Na", "2a", 0, 0, 0], ["Na", "4g", 0, 0.3331, 0], ["Cd", "4h", 0, 0.1667, 0.5], ["Sb", "2d", 0, 0.5, 0.5], ["S", "4i", 0.2621, 0, 0.7174], ["S", "8j", 0.2292, 0.3439, 0.7219]], "relaxed_in": "r²SCAN", "starting_structure": "a calculated one from the Alexandria database"}, "ground_state": {"method": "r²SCAN", "program": "dft", "energy_above_hull_meV_per_atom": 15, "magnetic_order": "none"}, "notes_on_the_results": {"notes": ["By Löwdin's projections, Sb's p orbital along the axis of Vzz holds 0.81 electrons, and the two across it 0.81 each on average. These counts move charge from anions to cations, so they compare only between sites with like neighbours, and to about 0.03 electron. In our tests an imbalance of under 0.2 electron followed the gradient poorly.", "The remaining notes are on the crystal's structure and ground state.", "Without spin–orbit coupling, a narrow gap in r²SCAN of a compound of Sb, Te, Hg or Tl can be too wide as well as too narrow."]}, "run_times": {"this_property": ["r²SCAN single point with electric field gradients (12 atoms, 180 k-points): 31 s on 4 vCPUs (Intel Xeon).", "r²SCAN single point (12 atoms, 180 k-points): 41 s on 4 vCPUs (Intel Xeon).", "Together these used 4.8 vCPU-minutes."]}}